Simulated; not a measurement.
{"formula": "C14H19N2O2", "space_group": "Cc", "property": "magnetic ground state among collinear orders", "method": {"name": "r²SCAN+rVV10", "program": "dft", "known_error": "On insulators without a U in our tests, it told rightly whether a magnet has a net moment or is an antiferromagnet in 124 of 135, missed measured ordered moments by 0.4 μB on average, and gave an order to 9 of 22 that really have none. Its competing phases and elements may have used any of our builds. Put on one zero, their energies agreed within 0.13 meV per atom in nine of ten, but about one magnetic run in fifty ended in another state."}, "notes": ["The moments are spins alone, and a site's is that within a sphere whose radius is about 0.4 of its atom's shortest bond.", "A label such as O1 counts that element's sites, in the structure's order."], "caution": "Some of these results are doubtful; see the notes after them.", "structure": {"cell": {"a": 13.946, "b": 8.459, "c": 10.971, "beta": 89.45}, "sites": [["C", "4a", 0, 0.0439, 0], ["C", "4a", 0.0069, 0.3261, 0.3606], ["C", "4a", 0.0486, 0.0552, 0.4008], ["C", "4a", 0.0799, 0.4205, 0.5583], ["C", "4a", 0.0962, 0.3391, 0.4357], ["C", "4a", 0.1019, 0.0501, 0.8095], ["C", "4a", 0.1801, 0.4145, 0.3663], ["C", "4a", 0.2791, 0.2653, 0.068], ["C", "4a", 0.339, 0.1852, 0.1637], ["C", "4a", 0.35, 0.2442, 0.7197], ["C", "4a", 0.3778, 0.0861, 0.7356], ["C", "4a", 0.4007, 0.3664, 0.7729], ["C", "4a", 0.4557, 0.0497, 0.8103], ["C", "4a", 0.4809, 0.3306, 0.8416], ["H", "4a", 0.0232, 0.3619, 0.6101], ["H", "4a", 0.0526, 0.1169, 0.0471], ["H", "4a", 0.0517, 0.1338, 0.7694], ["H", "4a", 0.0597, 0.4561, 0.0443], ["H", "4a", 0.1341, 0.0201, 0.2365], ["H", "4a", 0.1456, 0.417, 0.6116], ["H", "4a", 0.1588, 0.1149, 0.8556], ["H", "4a", 0.1674, 0.4589, 0.855], ["H", "4a", 0.1886, 0.3611, 0.2764], ["H", "4a", 0.2464, 0.3977, 0.4167], ["H", "4a", 0.2784, 0.3921, 0.0844], ["H", "4a", 0.2059, 0.2194, 0.0666], ["H", "4a", 0.2764, 0.0192, 0.6123], ["H", "4a", 0.289, 0.2686, 0.6618], ["H", "4a", 0.311, 0.2435, -0.0219], ["H", "4a", 0.3799, 0.4885, 0.7584], ["H", "4a", 0.4471, 0.3781, 0.4584], ["H", "4a", 0.4643, 0.4685, 0.0671], ["H", "4a", 0.4761, 0.0721, 0.3244], ["O", "4a", 0.1911, 0.1244, 0.513], ["O", "4a", 0.3958, 0.2584, 0.2275], ["N", "4a", 0.117, 0.1686, 0.4564], ["N", "4a", 0.3264, 0.0263, 0.1693]], "relaxed_in": "r²SCAN+rVV10", "starting_structure": "a measured one from the Crystallography Open Database"}, "values": {"magnetic_order": "ferromagnetic", "kind_of_order_is_decided_in_this_method": false, "net_moment_μB_per_formula_unit": 1.0, "magnetisation_T": 0.036, "site_moments_μB": {"O1": 0.24, "N1": 0.26}, "list_of_orders": [{"order": "spins opposed in all of the N1–O1 pairs at 5.55 Å and all at 7.10 Å", "energy_meV_per_magnetic_atom": -0.1}, {"order": "spins opposed in all of the N1–O1 pairs at 5.55 Å and none at 7.10 Å", "energy_meV_per_magnetic_atom": 0.0}, {"order": "spins opposed in none of the N1–O1 pairs at 5.55 Å and half at 7.10 Å", "energy_meV_per_magnetic_atom": 0.0}, {"order": "spins opposed in none of the N1–O1 pairs at 5.55 Å and all at 7.10 Å", "energy_meV_per_magnetic_atom": 0.0}, {"order": "parallel spins", "energy_meV_per_magnetic_atom": 0}]}, "ground_state": {"method": "r²SCAN+rVV10", "program": "dft", "energy_above_hull_meV_per_atom": 173}, "notes_on_the_results": {"notes": ["By their coarse meshes of k-points, the list's energies can be several meV off.", "Its volume ends 8% smaller than in the measured structure from which it began. The calculation leaves out thermal and zero-point expansion.", "The magnetic order is undecided, since the lowest states are too close to rank with confidence. One of them has opposed spins and no net moment, and the values are for another.", "This is the lowest state found from seven collinear starts. The list's distances and energies, per magnetic atom, are from rougher runs with fewer k-points, on the structure relaxed from parallel spins. The differences below zero are too small for those runs to tell, and the lowest had no final run. The gap depends on the order: in r²SCAN+rVV10 and on the same k-points, another state, with opposed spins and no net moment, has a gap that is 0.06 eV wider. The list leaves out the state without moments, which lies at +259. The atoms that count as magnetic here are half of the O and half of the N.", "Where a spin is spread over several atoms, as here, the gap in r²SCAN+rVV10 was typically about half of HSE06's in our tests."]}}